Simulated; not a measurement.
{"formula": "NiCu3Zn2", "space_group": "C2/m", "property": "Bader charges", "method": {"name": "r²SCAN, with Bader's analysis of the density", "program": "our DFT code", "known_error": "In our tests on over 100 crystals, our DFT code's and VASP's mean charges of an element differed by 0.01 e in the median, and by about 0.3 e at most, in perchlorates, where our DFT code's match a calculation with all the electrons."}, "notes": ["A Bader charge is not an oxidation state: in a salt it's usually smaller, and in an alloy it also counts how the atoms share the space.", "Our own script averages the atoms' charges, and gives any maximum of the density on a bond between two like atoms of a non-metal or metalloid to those atoms.", "Electrons between the atoms, as in an electride, count as an atom's unless the density has a maximum there."], "structure": {"cell": {"a": 10.871, "b": 3.607, "c": 8.104, "beta": 116.58}, "sites": [["Ni", "4i", 0.1265, 0, 0.1233], ["Cu", "4i", 0.0439, 0, 0.376], ["Cu", "4i", 0.29, 0, 0.6225], ["Cu", "4i", 0.3752, 0, 0.3802], ["Zn", "4i", 0.2087, 0, 0.8678], ["Zn", "4i", 0.4658, 0, 0.1293]], "relaxed_in": "r²SCAN", "starting_structure": "a calculated one from the Alexandria database"}, "values": {"mean_charges_e": {"Ni": -0.24, "Cu": -0.05, "Zn": 0.19}, "mean_basin_volumes_Å3": {"Ni": 12.3, "Cu": 11.7, "Zn": 11.8}}, "ground_state": {"method": "r²SCAN", "program": "our DFT code", "energy_above_hull_meV_per_atom": 39, "magnetic_order": "none"}, "run_times": {"this_property": ["Our DFT code, r²SCAN single point with Bader charges (12 atoms, 735 k-points): 28 s on 16 vCPUs (AMD EPYC)."]}}